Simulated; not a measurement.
{"formula": "CsAg(SeO4)2", "space_group": "C2/m", "property": "spin–orbit splittings at the band edges", "method": {"name": "r²SCAN with spin–orbit coupling", "program": "dft", "known_error": "In our tests on 11 semiconductors with no atom heavier than tellurium, r²SCAN's split-off energies were typically 5% under the measured ones (in Carrier and Wei, arXiv:cond-mat/0403409), while its gaps are usually too narrow, and its spin splittings have had only one test against measurement (Sakano et al., arXiv:1205.3005)."}, "notes": ["The bands, and so the gap, were made self-consistent with spin–orbit coupling, with no atom moved.", "The crystal has an inversion, which with time reversal keeps every level twofold, so no band's spins are split.", "Coordinates of k are in the reciprocal axes of the conventional cell.", "The remaining notes are on the crystal's structure and ground state.", "In our tests on oxides and fluorides of Cu or Ag that is beyond divalent, the gap in r²SCAN was typically 45 to 65% narrower than HSE06's, which may itself be too wide."], "values": {"r²SCAN_gap_without_the_coupling_eV": 1.03, "r²SCAN_gap_with_the_coupling_eV": 1.03, "valence_top_at": "zone-boundary point k = (1, 0, −0.5)", "conduction_bottom_at": "near k = (0.12, 0.49, −0.45)", "valence_spin_splitting_meV": 0, "valence_spin_splitting_coefficient_α_eV_Å": 0, "conduction_spin_splitting_meV": 0, "conduction_spin_splitting_coefficient_α_eV_Å": 0}, "structure": {"cell": {"a": 10.613, "b": 5.347, "c": 7.909, "beta": 115.18}, "sites": [["Cs", "2a", 0, 0, 0], ["Ag", "2d", 0, 0.5, 0.5], ["Se", "4i", 0.1965, 0, 0.645], ["O", "4i", 0.1792, 0, 0.4327], ["O", "4i", 0.3524, 0, 0.8101], ["O", "8j", 0.114, 0.2468, 0.6916]], "relaxed_in": "r²SCAN", "starting_structure": "a calculated one, made by putting other elements into a structure from the Materials Project or the Crystallography Open Database and relaxing it with the learned potential PET-OMat"}, "ground_state": {"method": "r²SCAN", "program": "dft", "energy_above_hull_meV_per_atom": 31, "magnetic_order": "none"}, "notes_on_the_results": {"notes": ["Without the coupling, neither edge is a threefold level that lies clear of the other bands, so no split-off energy is given."]}, "run_times": {"this_property": ["r²SCAN+SOC single point with band energies (12 atoms, 60 k-points, with a search for the band edges over many further k-points): 22 s on 16 vCPUs (Intel Xeon)."]}}